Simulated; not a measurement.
{"formula": "MoIr", "space_group": "Pmma", "property": "shifts of the vibrations at Γ with pressure", "method": {"name": "harmonic modes at Γ, from force constants by perturbation theory in r²SCAN, in cells with 2% less and more volume, with the shape and atoms relaxed", "program": "The DFT code, with our own scripts for the modes and their slopes", "known_error": "In our only test on a metal, Sb, the slope was nearly twice the measured one, while in 14 insulators without moments, half of 62 measured slopes, all under 10 cm⁻¹ per GPa, were met within 0.4."}, "notes": ["A Grüneisen parameter is −d ln ν/d ln V, and a slope is that times the frequency over the bulk modulus, both at zero pressure and 0 K.", "In our tests, two codes' Grüneisen parameters differed by up to 0.15 for lines above 170 cm⁻¹, and mostly by up to 0.4 for those from 90 to 150, and none under 90 was compared. For a line near 90 cm⁻¹ that pressure softens fast, they were −5.9 and −4.4.", "The k-points can move a metal's low modes far: in our tests a denser mesh raised one by half in one metal, and made a large imaginary one real in another.", "The values leave out spin–orbit coupling."], "caution": "Some of these results are doubtful; see the notes after them.", "values": {"highest_mode_slope_cm-1_per_GPa": 1.7, "highest_mode_gruneisen_parameter": 2.47, "least_gruneisen_parameter_of_modes_from_50_cm-1": 1.8, "modes": [{"frequency_cm-1": 81, "symmetry": "B2g", "allowed_in": "Raman", "gruneisen_parameter": 6.8, "slope_cm-1_per_GPa": 1.7, "kinetic_energy_and_motion": "Mo 74%, Ir 26%"}, {"frequency_cm-1": 114, "symmetry": "B3g", "allowed_in": "Raman", "gruneisen_parameter": 1.9, "slope_cm-1_per_GPa": 0.7, "kinetic_energy_and_motion": "Ir 93%"}, {"frequency_cm-1": 147, "symmetry": "B3g", "allowed_in": "Raman", "gruneisen_parameter": 2.3, "slope_cm-1_per_GPa": 1.0, "kinetic_energy_and_motion": "Mo 93%"}, {"frequency_cm-1": 159, "symmetry": "Ag", "allowed_in": "Raman", "gruneisen_parameter": 1.8, "slope_cm-1_per_GPa": 0.8, "kinetic_energy_and_motion": "Ir 96%"}, {"frequency_cm-1": 174, "symmetry": "B2u", "allowed_in": "infrared", "gruneisen_parameter": 2.35, "slope_cm-1_per_GPa": 1.2, "kinetic_energy_and_motion": "Mo 67%, Ir 33%"}, {"frequency_cm-1": 177, "symmetry": "B2g", "allowed_in": "Raman", "gruneisen_parameter": 3.57, "slope_cm-1_per_GPa": 1.9, "kinetic_energy_and_motion": "Ir 74%, Mo 26%"}, {"frequency_cm-1": 184, "symmetry": "B3u", "allowed_in": "infrared", "gruneisen_parameter": 2.6, "slope_cm-1_per_GPa": 1.4, "kinetic_energy_and_motion": "Mo 67%, Ir 33%"}, {"frequency_cm-1": 203, "symmetry": "B1u", "allowed_in": "infrared", "gruneisen_parameter": 2.7, "slope_cm-1_per_GPa": 1.7, "kinetic_energy_and_motion": "Mo 67%, Ir 33%"}, {"frequency_cm-1": 223, "symmetry": "Ag", "allowed_in": "Raman", "gruneisen_parameter": 2.47, "slope_cm-1_per_GPa": 1.7, "kinetic_energy_and_motion": "Mo 96%"}], "bulk_modulus_GPa": 331, "percent_change_of_axes_for_1_percent_of_volume": {"a": 0.3, "b": 0.34, "c": 0.36}}, "structure": {"cell": {"a": 4.43, "b": 2.76, "c": 4.819}, "sites": [["Mo", "2e", 0.25, 0, 0.1707], ["Ir", "2f", 0.25, 0.5, 0.6756]], "relaxed_in": "r²SCAN", "starting_structure": "a measured one from the Crystallography Open Database"}, "ground_state": {"method": "r²SCAN", "program": "dft", "energy_above_hull_meV_per_atom": 0, "magnetic_order": "none"}, "notes_on_the_results": {"notes": ["If it's really a metal, free electrons largely hide the infrared lines.", "A separate calculation of its harmonic spectrum, by frozen waves, found no imaginary mode at its own wavevectors."]}, "run_times": {"this_property": ["r²SCAN relaxation in a fixed cell, 6 runs (4 atoms, 3,520 k-points): from 9 s (1 step) to 14 s (4 steps) on 16 vCPUs (AMD EPYC), summing to 69 s.", "r²SCAN DFPT Γ-point phonons with their ground state, 3 runs (4 atoms, 3,432 k-points): 3.8 to 5.0 min each on 16 vCPUs (AMD EPYC), summing to 14 min.", "Together these used 3.9 vCPU-hours."]}}